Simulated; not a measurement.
{"formula": "Y3NbN4", "space_group": "Cmmm", "property": "relaxed structure and formation energy", "method": {"name": "r²SCAN", "program": "dft", "known_error": "On compounds other than oxides and halides in our tests, it missed measured formation enthalpies by 0.06 eV per atom and volumes by 1.6% on average. Its competing phases and elements may have used any of our builds. Put on one zero, their energies agreed within 0.13 meV per atom in nine of ten, but about one magnetic run in fifty ended in another state."}, "notes": ["A learned potential took the relaxation's first steps, and DFT finished it. No distortion of lower symmetry was looked for, except any that an order of spins or orbitals brings, so the crystal may be unstable against one.", "The hull is built from a list of measured and predicted phases of these elements, in the same method. Most of those were relaxed by a learned potential and then loosely by DFT, which in a few left the potential's cell as it was.", "In our tests the cohesive energies of 22 transition metals missed by 0.4 eV per atom on average, and a compound carries its elements' errors in proportion.", "The states at the Fermi level are averaged over about 0.1 eV.", "A label such as Y1 counts that element's sites, in the structure's order.", "The formation energy is relative to hcp Y (ferromagnetic in r²SCAN, unlike the real metal; the moments lower that metal by about 40 meV per Y atom), bcc Nb and N₂ molecules.", "Our list of phases has no other structure of this formula, so none was compared."], "structure": {"cell": {"a": 6.735, "b": 9.461, "c": 3.343}, "sites": [["Y", "2a", 0, 0, 0], ["Y", "4f", 0.25, 0.25, 0.5], ["Nb", "2b", 0.5, 0, 0], ["N", "4h", 0.2672, 0, 0.5], ["N", "4i", 0, 0.2633, 0]], "relaxed_in": "r²SCAN", "before_relaxation": {"source": "a calculated one from the Alexandria database", "space_group": "Cmmm", "cell": {"a": 6.772, "b": 9.519, "c": 3.362}, "sites": [["Y", "2a", 0, 0, 0], ["Y", "4f", 0.25, 0.25, 0.5], ["Nb", "2b", 0.5, 0, 0], ["N", "4h", 0.2669, 0, 0.5], ["N", "4i", 0, 0.2622, 0]]}}, "values": {"formation_energy_eV_per_atom": -1.732, "energy_above_hull_meV_per_atom": 72, "cohesive_energy_eV_per_atom": 6.48, "band_gap_eV": 0.0, "states_at_fermi_level_per_eV_per_atom": 0.23, "unenhanced_sommerfeld_coefficient_mJ_per_K2_per_mol_of_atoms": 0.55, "density_g_per_cm3": 6.48, "volume_Å3_per_atom": 13.31, "magnetic_order": "none", "dimensions_of_bonding": 3, "is_polar": false, "nearest_neighbours_Å": {"Nb–N": 2.24, "Y–N": 2.37}, "neighbours": {"Y1": "6 N (4 at 2.46 and 2 at 2.49 Å), 10 Y (2 at 3.34 and 8 at 3.35 Å) and 2 Nb at 3.37 Å [YN₆ octahedron, angles 86 to 94°]", "Y2": "6 N (2 at 2.37 and 4 at 2.38 Å), 8 Y (2 at 3.34, 4 at 3.35 and 2 at 3.37 Å) and 4 Nb at 3.35 Å [YN₆ octahedron, angles 85 to 95°]", "Nb": "6 N (2 at 2.24 and 4 at 2.29 Å), 2 Nb at 3.34 Å and 10 Y (8 at 3.35 and 2 at 3.37 Å) [NbN₆ octahedron, angles 86 to 94°]", "N1": "2 Nb at 2.29 Å and 4 Y (2 at 2.37 and 2 at 2.46 Å)", "N2": "1 Nb at 2.24 Å and 5 Y (4 at 2.38 and 1 at 2.49 Å)"}, "lowest_mixture_of_other_formulas": [{"formula": "YN", "space_group": "Fm-3m", "share_of_atoms": 0.5, "formation_energy_eV_per_atom": -1.959, "structure_is_from": "the Materials Project"}, {"formula": "YNbN2", "space_group": "P6_3/mmc", "share_of_atoms": 0.5, "formation_energy_eV_per_atom": -1.649, "structure_is_from": "our own calculations"}], "energy_above_that_mixture_meV_per_atom": 72}, "notes_on_the_results": {"notes": ["Through its 6 N, Y1 shares edges with 10 Y and 2 Nb, and corners with 6 Nb. Through its 6 N, Y2 shares edges with 8 Y and 4 Nb, and corners with 6 Y (Y–N–Y 174°). Through its 6 N, Nb shares edges with 10 Y and 2 Nb, and corners with 6 Y.", "No lower state came from starting with parallel or opposed spins."]}, "run_times": {"relaxation_and_ground_state": ["The learned potential PET-MAD, first guess at the structure, which DFT may not use (8 atoms): 10 s on 4 vCPUs (AMD EPYC).", "r²SCAN single point, 8 runs (8 atoms): from 8 s (324 k-points, light settings) to 17 s (864 k-points) on 4 vCPUs, summing to 89 s.", "r²SCAN single point, 5 runs (16 atoms, spin-polarised, light settings): from 7 s (144 k-points) to 12 s (162 k-points) on 16 vCPUs (AMD EPYC), summing to 52 s.", "r²SCAN relaxation (8 atoms, 336 k-points, 5 steps): 16 s on 16 vCPUs (AMD EPYC).", "r²SCAN single point with band energies (8 atoms, 432 k-points, bands at 336 k-points): 6 s on 16 vCPUs (AMD EPYC).", "Together these used 26 vCPU-minutes."]}}